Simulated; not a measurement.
{"formula": "Sr2NpS4", "space_group": "Pbam", "property": "magnetic ground state among collinear orders", "method": {"name": "r²SCAN+rVV10", "program": "dft", "known_error": "On compounds of Ce, Yb and the actinides in our tests, it told rightly whether a magnet has a net moment or is an antiferromagnet in 29 of 41, and gave moments to 30 of 43 that have no magnetic order."}, "notes": ["The moments are spins alone, and a site's is that within a sphere whose radius is about 0.4 of its atom's shortest bond.", "A label such as S1 counts that element's sites, in the structure's order.", "A partly filled 5f shell has several states in r²SCAN, and a calculation can end in one that is up to 0.1 eV per atom above the lowest, with another gap and another ranking of the magnetic orders.", "The moments on neptunium are the spins alone, without the orbital moment, which opposes the spin and is usually as large or larger. The real moments on neptunium, and their order, may be quite different, or they may vanish.", "r²SCAN puts the filled 5f levels of neptunium too high and the empty ones too low, so the real gap may be much wider than r²SCAN's."], "caution": "Some of these results are doubtful; see the notes after them.", "values": {"magnetic_order": "antiferromagnetic", "kind_of_order_is_decided_in_this_method": true, "net_moment_μB_per_formula_unit": 0.0, "site_moments_μB": {"Np": [2.93, -2.93], "S1": [0.04, -0.04], "S2": [0.04, -0.04]}, "list_of_orders": [{"order": "the ground state's order (spins opposed in none of the Np–Np pairs at 4.20 Å, all at 7.03 Å and none at 7.35 Å)", "energy_meV_per_magnetic_atom": -0.8}, {"order": "spins opposed in none of the Np–Np pairs at 4.20 Å, half at 7.03 Å and all at 7.35 Å", "energy_meV_per_magnetic_atom": -0.5}, {"order": "spins opposed in none of the Np–Np pairs at 4.20 Å, half at 7.03 Å and none at 7.35 Å", "energy_meV_per_magnetic_atom": -0.4}, {"order": "parallel spins", "energy_meV_per_magnetic_atom": 0}, {"order": "spins opposed in all of the Np–Np pairs at 4.20 Å, none at 7.03 Å and none at 7.35 Å", "energy_meV_per_magnetic_atom": 5.0}]}, "structure": {"cell": {"a": 7.348, "b": 11.994, "c": 4.198}, "sites": [["Sr", "4g", 0.0837, 0.3172, 0], ["Np", "2b", 0, 0, 0.5], ["S", "4g", 0.2303, 0.0486, 0], ["S", "4h", 0.1337, 0.7958, 0.5]], "relaxed_in": "r²SCAN+rVV10", "starting_structure": "a calculated one from the Alexandria database"}, "ground_state": {"method": "r²SCAN+rVV10", "program": "dft", "energy_above_hull_meV_per_atom": null}, "notes_on_the_results": {"notes": ["By their coarse meshes of k-points, the list's energies can be several meV off.", "Spins are parallel out to 4.20 Å, and opposed in all of the Np–Np pairs at 7.03 Å and in none at 7.35 Å. The spins form alternating (010) layers, 6.0 Å apart.", "This is the lowest state found from ten collinear starts. The list's distances and energies, per Np, are from rougher runs with fewer k-points, on the structure relaxed from parallel spins. With the full k-points, and relaxed only where that promised a gain, this state lies 0.8 meV per Np below parallel spins. Relaxing this order promised next to no gain, so its structure is the one to which the parallel start relaxed. The list leaves out further states.", "The gap can differ in other magnetic orders that lie close in energy.", "The f electrons can settle in several states here, and a plain start needn't reach the lowest. So after a first relaxation and search of the magnetic orders, the DFT code searched for it, on coarse settings and with no symmetry imposed. The r²SCAN+rVV10 structure and order were then found again, starting from that search's orbitals. A lower state may still exist, as in a larger cell. The starts and orders that this record tells of are the second search's. Each search of the orbitals was also tried with a negligible U, of 10⁻⁶ eV, which can change where it ends. The crystal isn't compared with competing phases, since their orbitals weren't searched in that way. The ground state wasn't run with spin–orbit coupling."]}}